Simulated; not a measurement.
{"formula": "CaMg2", "space_group": "P6_3/mmc", "property": "Bader charges", "method": {"name": "r²SCAN, with Bader's analysis of the density", "program": "our DFT code", "known_error": "In our tests on over 100 crystals, our DFT code's and VASP's mean charges of an element differed by 0.01 e in the median, and by about 0.3 e at most, in perchlorates, where our DFT code's match a calculation with all the electrons."}, "notes": ["Sites are numbered by element in the order of the structure's list, and are given only where an element's atoms differ by 0.05 e or more.", "A Bader charge is not an oxidation state: in a salt it's usually smaller, and in an alloy it also counts how the atoms share the space.", "Our own script averages the atoms' charges, and gives any maximum of the density on a bond between two like atoms of a non-metal or metalloid to those atoms.", "Electrons between the atoms, as in an electride, count as an atom's unless the density has a maximum there."], "structure": {"cell": {"a": 6.232, "c": 10.084}, "sites": [["Ca", "4f", "1/3", "2/3", 0.0619], ["Mg", "2a", 0, 0, 0], ["Mg", "6h", 0.8315, 0.663, 0.25]], "relaxed_in": "r²SCAN", "starting_structure": "a measured one from the Crystallography Open Database"}, "values": {"mean_charges_e": {"Ca": 1.25, "Mg": -0.63}, "charges_of_unlike_sites_e": {"Mg1": -1.33, "Mg2": -0.39}, "mean_basin_volumes_Å3": {"Ca": 18.2, "Mg": 33.3}}, "ground_state": {"method": "r²SCAN", "program": "our DFT code", "energy_above_hull_meV_per_atom": 0, "magnetic_order": "none"}, "run_times": {"this_property": ["Our DFT code, r²SCAN single point with Bader charges (12 atoms, 320 k-points): 20 s on 4 vCPUs (AMD EPYC)."]}}